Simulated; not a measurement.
{"material": "amorphous Hf₂Lu₂O₇ on 4H-SiC", "family": "amorphous insulators on GaN and silicon carbide", "design": {"channel": "4H-SiC", "host": "Hf", "guest": "Lu", "share": 0.5, "nitrogen": 0}, "what": "one periodic stack of amorphous Hf₂Lu₂O₇ and 4H-SiC(0001), with two interfaces", "formula": "Hf16Lu16C120H24O68Si120", "method": "Quenched from the melt with the learned potential PET-MAD, and partly relaxed in r²SCAN with the channel's inner planes held. The barriers use this stack's line-up, HSE06 edges for the channel, and dielectric-dependent PBE0 edges for the vibrating glass. The channel is two mirrored halves, whose backs are capped with hydrogen and face each other across a gap.", "check_against_measurements": {"summary": "Barriers for holes were compared with 18 photoemission values from three groups, mostly of simple oxides on GaN. A change of insulator within one group's values was 0.63 eV off, against 1.03 eV for predicting no change, but among the metal oxides alone it was hardly better than predicting no change. Barriers for electrons failed the same check (1.6 eV off, no better than no change), and oxynitrides, the interface's own dipole and the other properties are unchecked.", "properties": {"barrier for holes": {"bar": "missed, with an error in a change of 0.63 eV, where 0.5 was allowed and predicting no change gives 1.03", "least_change_taken_as_resolved": "0.65 eV"}}, "failed": {"barrier for electrons": "an error in a change of 1.63 eV, against a bar of 0.50 and 1.60 for predicting no change"}}, "known_limit": "Against 12 measured cases on GaN and SiC, ten of this method's conduction edges were within about 0.8 eV, as often high as low. MgO's was about 3 eV too low, and that of an oxide of Al and Ti 1.5 eV too high. So a change in the barrier for electrons between insulators was no better than predicting none.", "caveats": ["By our own rule, a cell is partly crystallised if its cations' strongest Bragg peak is over half a perfect crystal's. Glassy ones have 0.15 to 0.4 of it, and some lie between.", "The hybrid's gaps of these glasses can miss those of real films by about 2 eV either way. Silica's is 9.9 eV against a measured 8.9 (Afanas'ev and Stesmans, 2000), and MgO's barriers on GaN are 2.3 eV for holes and 0.1 for electrons, against a measured 1.2 and 2.8 (Supardan and colleagues, 2019)."], "against_photoemission": "This very pair wasn't compared. In the check's Al₂Hf₂O₇ on 4H-SiC, the insulator's conduction edge over the channel's valence edge is 0.24 eV below one group's measured value, and the barrier for holes is 1.01 eV above one group's measured value. In the check's HfO₂ on 4H-SiC, the insulator's conduction edge over the channel's valence edge is 0.23 eV above one group's measured value, and the barrier for holes is 0.57 eV above one group's measured value. This design may miss by another amount.", "quench_ps": 13.8, "partly_crystallised": false, "strongest_bragg_peak_of_the_cations": 0.228, "barriers_ev": {"electrons": 1.051, "holes": 1.841}, "r2scan_gap_at_one_k_point_ev": 1.909, "largest_force_left_ev_angstrom": 0.11, "structure_from_learned_potential": {"lattice_angstrom": [[9.228, 5.328, 0.0], [-9.228, 5.328, 0.0], [0.0, 0.0, 43.887]], "sites_fractional": [["Si", 0.9965, 0.5033, 0.6248], ["Si", 0.1608, 0.8314, 0.6242], ["Si", 0.0009, 0.0034, 0.6251], ["Si", 0.1615, 0.3342, 0.6239], ["Si", 0.3294, 0.6682, 0.6237], ["Si", 0.332, 0.1653, 0.6239], ["Si", 0.4911, 0.493, 0.6242], ["Si", 0.6627, 0.8317, 0.6249], ["Si", 0.4965, 0.9998, 0.6252], ["Si", 0.6645, 0.3305, 0.6249], ["Si", 0.8277, 0.669, 0.6238], ["Si", 0.8304, 0.1624, 0.6261], ["C", 0.1631, 0.6666, 0.6099], ["C", 0.3298, 0.9978, 0.6105], ["C", 0.1672, 0.1691, 0.6101], ["C", 0.3291, 0.5008, 0.6099], ["C", 0.4977, 0.8346, 0.6105], ["C", 0.4988, 0.3311, 0.6101], ["C", 0.6587, 0.6632, 0.6104], ["C", 0.8308, 0.9978, 0.6106], ["C", 0.664, 0.164, 0.6108], ["C", 0.829, 0.5003, 0.6106], ["C", 0.9975, 0.8344, 0.61], ["C", 0.9945, 0.3336, 0.6109], ["Si", 0.1658, 0.6664, 0.5669], ["Si", 0.3327, 0.9996, 0.5671], ["Si", 0.1667, 0.167, 0.5671], ["Si", 0.3326, 0.5003, 0.5669], ["Si", 0.5, 0.834, 0.5672], ["Si", 0.5, 0.3331, 0.567], ["Si", 0.6652, 0.6661, 0.5672], ["Si", 0.8328, 0.9996, 0.5675], ["Si", 0.6663, 0.1659, 0.5675], ["Si", 0.8325, 0.4998, 0.5673], ["Si", 0.9997, 0.8337, 0.5671], ["Si", 0.9987, 0.3333, 0.5675], ["C", 0.1667, 0.5, 0.5528], ["C", 0.3333, 0.8333, 0.5528], ["C", 0.1667, 1.0, 0.5528], ["C", 0.3333, 0.3333, 0.5528], ["C", 0.5, 0.6667, 0.5528], ["C", 0.5, 0.1667, 0.5528], ["C", 0.6667, 0.5, 0.5528], ["C", 0.8333, 0.8333, 0.5528], ["C", 0.6667, 1.0, 0.5528], ["C", 0.8333, 0.3333, 0.5528], ["C", 0.0, 0.6667, 0.5528], ["C", 0.0, 0.1667, 0.5528], ["Si", 0.1667, 0.5, 0.5097], ["Si", 0.3333, 0.8333, 0.5097], ["Si", 0.1667, 1.0, 0.5097], ["Si", 0.3333, 0.3333, 0.5097], ["Si", 0.5, 0.6667, 0.5097], ["Si", 0.5, 0.1667, 0.5097], ["Si", 0.6667, 0.5, 0.5097], ["Si", 0.8333, 0.8333, 0.5097], ["Si", 0.6667, 1.0, 0.5097], ["Si", 0.8333, 0.3333, 0.5097], ["Si", 0.0, 0.6667, 0.5097], ["Si", 0.0, 0.1667, 0.5097], ["C", 0.1667, 0.6667, 0.4953], ["C", 0.3333, 0.0, 0.4953], ["C", 0.1667, 0.1667, 0.4953], ["C", 0.3333, 0.5, 0.4953], ["C", 0.5, 0.8333, 0.4953], ["C", 0.5, 0.3333, 0.4953], ["C", 0.6667, 0.6667, 0.4953], ["C", 0.8333, 0.0, 0.4953], ["C", 0.6667, 0.1667, 0.4953], ["C", 0.8333, 0.5, 0.4953], ["C", 0.0, 0.8333, 0.4953], ["C", 0.0, 0.3333, 0.4953], ["Si", 0.1667, 0.6667, 0.4523], ["Si", 0.3333, 0.0, 0.4523], ["Si", 0.1667, 0.1667, 0.4523], ["Si", 0.3333, 0.5, 0.4523], ["Si", 0.5, 0.8333, 0.4523], ["Si", 0.5, 0.3333, 0.4523], ["Si", 0.6667, 0.6667, 0.4523], ["Si", 0.8333, 0.0, 0.4523], ["Si", 0.6667, 0.1667, 0.4523], ["Si", 0.8333, 0.5, 0.4523], ["Si", 0.0, 0.8333, 0.4523], ["Si", 0.0, 0.3333, 0.4523], ["C", 1.0, 0.5, 0.4381], ["C", 0.1667, 0.8333, 0.4381], ["C", 0.0, 0.0, 0.4381], ["C", 0.1667, 0.3333, 0.4381], ["C", 0.3333, 0.6667, 0.4381], ["C", 0.3333, 0.1667, 0.4381], ["C", 0.5, 0.5, 0.4381], ["C", 0.6667, 0.8333, 0.4381], ["C", 0.5, 1.0, 0.4381], ["C", 0.6667, 0.3333, 0.4381], ["C", 0.8333, 0.6667, 0.4381], ["C", 0.8333, 0.1667, 0.4381], ["Si", 1.0, 0.5, 0.3949], ["Si", 0.1667, 0.8333, 0.3949], ["Si", 0.0, 0.0, 0.3949], ["Si", 0.1667, 0.3333, 0.3949], ["Si", 0.3333, 0.6667, 0.3949], ["Si", 0.3333, 0.1667, 0.3949], ["Si", 0.5, 0.5, 0.3949], ["Si", 0.6667, 0.8333, 0.3949], ["Si", 0.5, 1.0, 0.3949], ["Si", 0.6667, 0.3333, 0.3949], ["Si", 0.8333, 0.6667, 0.3949], ["Si", 0.8333, 0.1667, 0.3949], ["C", 0.1667, 0.6667, 0.3806], ["C", 0.3333, 0.0, 0.3806], ["C", 0.1667, 0.1667, 0.3806], ["C", 0.3333, 0.5, 0.3806], ["C", 0.5, 0.8333, 0.3806], ["C", 0.5, 0.3333, 0.3806], ["C", 0.6667, 0.6667, 0.3806], ["C", 0.8333, 0.0, 0.3806], ["C", 0.6667, 0.1667, 0.3806], ["C", 0.8333, 0.5, 0.3806], ["C", 0.0, 0.8333, 0.3806], ["C", 0.0, 0.3333, 0.3806], ["H", 0.1667, 0.6667, 0.3562], ["H", 0.3333, 0.0, 0.3562], ["H", 0.1667, 0.1667, 0.3562], ["H", 0.3333, 0.5, 0.3562], ["H", 0.5, 0.8333, 0.3562], ["H", 0.5, 0.3333, 0.3562], ["H", 0.6667, 0.6667, 0.3562], ["H", 0.8333, 0.0, 0.3562], ["H", 0.6667, 0.1667, 0.3562], ["H", 0.8333, 0.5, 0.3562], ["H", 0.0, 0.8333, 0.3562], ["H", 0.0, 0.3333, 0.3562], ["Si", 0.0002, 0.5003, 0.0006], ["Si", 0.1679, 0.8395, 0.9987], ["Si", 0.9975, 0.0015, 0.9995], ["Si", 0.1702, 0.3375, 0.9987], ["Si", 0.3362, 0.6701, 0.0077], ["Si", 0.3357, 0.1728, 0.9978], ["Si", 0.5085, 0.5075, 0.9999], ["Si", 0.6735, 0.8389, 0.9992], ["Si", 0.5069, 0.0095, 0.9976], ["Si", 0.6697, 0.3354, 0.999], ["Si", 0.8384, 0.6695, 0.0011], ["Si", 0.8417, 0.1737, 0.0012], ["C", 0.1684, 0.6711, 0.0137], ["C", 0.3368, 0.0049, 0.0123], ["C", 0.1678, 0.1696, 0.0132], ["C", 0.338, 0.5032, 0.0141], ["C", 0.5039, 0.8386, 0.0128], ["C", 0.502, 0.3371, 0.0135], ["C", 0.6718, 0.6722, 0.0145], ["C", 0.8345, 0.003, 0.0151], ["C", 0.671, 0.1702, 0.0144], ["C", 0.8354, 0.5016, 0.0147], ["C", 0.0031, 0.8375, 0.0146], ["C", 0.0074, 0.3399, 0.0152], ["Si", 0.1663, 0.6675, 0.058], ["Si", 0.334, 0.0017, 0.0564], ["Si", 0.1666, 0.1668, 0.0567], ["Si", 0.3338, 0.4995, 0.058], ["Si", 0.5015, 0.8353, 0.0576], ["Si", 0.5003, 0.3336, 0.0568], ["Si", 0.668, 0.6677, 0.0574], ["Si", 0.8337, 0.0002, 0.0575], ["Si", 0.6671, 0.1674, 0.0571], ["Si", 0.833, 0.4995, 0.0575], ["Si", 0.0007, 0.8346, 0.0574], ["Si", 0.001, 0.334, 0.0576], ["C", 0.1667, 0.5, 0.0716], ["C", 0.3333, 0.8333, 0.0716], ["C", 0.1667, 1.0, 0.0716], ["C", 0.3333, 0.3333, 0.0716], ["C", 0.5, 0.6667, 0.0716], ["C", 0.5, 0.1667, 0.0716], ["C", 0.6667, 0.5, 0.0716], ["C", 0.8333, 0.8333, 0.0716], ["C", 0.6667, 1.0, 0.0716], ["C", 0.8333, 0.3333, 0.0716], ["C", 0.0, 0.6667, 0.0716], ["C", 0.0, 0.1667, 0.0716], ["Si", 0.1667, 0.5, 0.1147], ["Si", 0.3333, 0.8333, 0.1147], ["Si", 0.1667, 1.0, 0.1147], ["Si", 0.3333, 0.3333, 0.1147], ["Si", 0.5, 0.6667, 0.1147], ["Si", 0.5, 0.1667, 0.1147], ["Si", 0.6667, 0.5, 0.1147], ["Si", 0.8333, 0.8333, 0.1147], ["Si", 0.6667, 1.0, 0.1147], ["Si", 0.8333, 0.3333, 0.1147], ["Si", 0.0, 0.6667, 0.1147], ["Si", 0.0, 0.1667, 0.1147], ["C", 0.1667, 0.6667, 0.1291], ["C", 0.3333, 0.0, 0.1291], ["C", 0.1667, 0.1667, 0.1291], ["C", 0.3333, 0.5, 0.1291], ["C", 0.5, 0.8333, 0.1291], ["C", 0.5, 0.3333, 0.1291], ["C", 0.6667, 0.6667, 0.1291], ["C", 0.8333, 0.0, 0.1291], ["C", 0.6667, 0.1667, 0.1291], ["C", 0.8333, 0.5, 0.1291], ["C", 0.0, 0.8333, 0.1291], ["C", 0.0, 0.3333, 0.1291], ["Si", 0.1667, 0.6667, 0.1721], ["Si", 0.3333, 0.0, 0.1721], ["Si", 0.1667, 0.1667, 0.1721], ["Si", 0.3333, 0.5, 0.1721], ["Si", 0.5, 0.8333, 0.1721], ["Si", 0.5, 0.3333, 0.1721], ["Si", 0.6667, 0.6667, 0.1721], ["Si", 0.8333, 0.0, 0.1721], ["Si", 0.6667, 0.1667, 0.1721], ["Si", 0.8333, 0.5, 0.1721], ["Si", 0.0, 0.8333, 0.1721], ["Si", 0.0, 0.3333, 0.1721], ["C", 1.0, 0.5, 0.1863], ["C", 0.1667, 0.8333, 0.1863], ["C", 0.0, 0.0, 0.1863], ["C", 0.1667, 0.3333, 0.1863], ["C", 0.3333, 0.6667, 0.1863], ["C", 0.3333, 0.1667, 0.1863], ["C", 0.5, 0.5, 0.1863], ["C", 0.6667, 0.8333, 0.1863], ["C", 0.5, 1.0, 0.1863], ["C", 0.6667, 0.3333, 0.1863], ["C", 0.8333, 0.6667, 0.1863], ["C", 0.8333, 0.1667, 0.1863], ["Si", 1.0, 0.5, 0.2295], ["Si", 0.1667, 0.8333, 0.2295], ["Si", 0.0, 0.0, 0.2295], ["Si", 0.1667, 0.3333, 0.2295], ["Si", 0.3333, 0.6667, 0.2295], ["Si", 0.3333, 0.1667, 0.2295], ["Si", 0.5, 0.5, 0.2295], ["Si", 0.6667, 0.8333, 0.2295], ["Si", 0.5, 1.0, 0.2295], ["Si", 0.6667, 0.3333, 0.2295], ["Si", 0.8333, 0.6667, 0.2295], ["Si", 0.8333, 0.1667, 0.2295], ["C", 0.1667, 0.6667, 0.2439], ["C", 0.3333, 0.0, 0.2439], ["C", 0.1667, 0.1667, 0.2439], ["C", 0.3333, 0.5, 0.2439], ["C", 0.5, 0.8333, 0.2439], ["C", 0.5, 0.3333, 0.2439], ["C", 0.6667, 0.6667, 0.2439], ["C", 0.8333, 0.0, 0.2439], ["C", 0.6667, 0.1667, 0.2439], ["C", 0.8333, 0.5, 0.2439], ["C", 0.0, 0.8333, 0.2439], ["C", 0.0, 0.3333, 0.2439], ["H", 0.1667, 0.6667, 0.2682], ["H", 0.3333, 0.0, 0.2682], ["H", 0.1667, 0.1667, 0.2682], ["H", 0.3333, 0.5, 0.2682], ["H", 0.5, 0.8333, 0.2682], ["H", 0.5, 0.3333, 0.2682], ["H", 0.6667, 0.6667, 0.2682], ["H", 0.8333, 0.0, 0.2682], ["H", 0.6667, 0.1667, 0.2682], ["H", 0.8333, 0.5, 0.2682], ["H", 0.0, 0.8333, 0.2682], ["H", 0.0, 0.3333, 0.2682], ["O", 0.3996, 0.7445, 0.7857], ["O", 0.0258, 0.1524, 0.9083], ["Hf", 0.8041, 0.1807, 0.7554], ["Hf", 0.3166, 0.8319, 0.6915], ["O", 0.789, 0.0078, 0.7328], ["Hf", 0.6669, 0.4907, 0.8725], ["O", 0.1883, 0.3558, 0.9618], ["O", 0.2362, 0.4294, 0.9004], ["O", 0.2431, 0.1214, 0.7785], ["O", 0.0769, 0.8424, 0.906], ["O", 0.6447, 0.6945, 0.7219], ["O", 0.1793, 0.7454, 0.8506], ["O", 0.4667, 0.3187, 0.7138], ["O", 0.6628, 0.3136, 0.6625], ["Lu", 0.8622, 0.3349, 0.6912], ["O", 0.8706, 0.1895, 0.9651], ["O", 0.83, 0.1583, 0.6631], ["O", 0.464, 0.4701, 0.6614], ["O", 0.6549, 0.8225, 0.6626], ["O", 0.6203, 0.0219, 0.7775], ["Lu", 0.5929, 0.8269, 0.754], ["Hf", 0.597, 0.1798, 0.9275], ["O", 0.0768, 0.5642, 0.907], ["Hf", 0.4974, 0.9223, 0.8152], ["Hf", 0.9974, 0.6606, 0.9331], ["O", 0.7811, 0.2047, 0.9127], ["O", 0.6795, 0.9825, 0.8374], ["O", 0.0027, 0.1699, 0.84], ["Hf", 0.0321, 0.7883, 0.8619], ["O", 0.8543, 0.3076, 0.7929], ["Lu", 0.1478, 0.0358, 0.9307], ["O", 0.3313, 0.179, 0.9601], ["O", 0.3329, 0.6833, 0.6613], ["O", 0.4488, 0.0372, 0.8959], ["O", 0.828, 0.6845, 0.6606], ["Lu", 0.8425, 0.9242, 0.694], ["Lu", 0.1921, 0.5577, 0.7403], ["O", 0.1575, 0.1434, 0.7216], ["O", 0.6805, 0.8441, 0.9621], ["O", 0.0107, 0.0161, 0.6616], ["Lu", 0.6354, 0.5013, 0.7389], ["O", 0.3221, 0.2916, 0.8361], ["Hf", 0.3972, 0.1371, 0.8661], ["Hf", 0.2203, 0.282, 0.7583], ["O", 0.1819, 0.4538, 0.8424], ["O", 0.6473, 0.7253, 0.7892], ["Hf", 0.9596, 0.6756, 0.6917], ["O", 0.9847, 0.3547, 0.7314], ["Hf", 0.7927, 0.6677, 0.8055], ["O", 0.4236, 0.4148, 0.7743], ["O", 0.0143, 0.1735, 0.7793], ["O", 0.9827, 0.9942, 0.9624], ["Lu", 0.3882, 0.3807, 0.9268], ["Lu", 0.8167, 0.0332, 0.9293], ["Hf", 0.6768, 0.8149, 0.8557], ["O", 0.5781, 0.3106, 0.8465], ["Lu", 0.1417, 0.9385, 0.7445], ["O", 0.1959, 0.4488, 0.7809], ["Hf", 0.5135, 0.1781, 0.6947], ["O", 0.7292, 0.8526, 0.8989], ["O", 0.8441, 0.6662, 0.9638], ["O", 0.814, 0.5078, 0.714], ["O", 0.1505, 0.8314, 0.9616], ["O", 0.5224, 0.0214, 0.961], ["O", 0.6766, 0.2043, 0.7221], ["O", 0.1608, 0.3353, 0.6611], ["O", 0.3431, 0.1685, 0.6619], ["O", 0.4058, 0.7475, 0.7201], ["Hf", 0.1709, 0.2663, 0.8691], ["O", 0.6661, 0.3297, 0.9624], ["O", 0.28, 0.1926, 0.8961], ["O", 0.6918, 0.4757, 0.7839], ["O", 0.5448, 0.5552, 0.8982], ["O", 0.5165, 0.5241, 0.9628], ["O", 0.4535, 0.7343, 0.8465], ["O", 0.1564, 0.8188, 0.6621], ["O", 0.8742, 0.8486, 0.8392], ["O", 0.3487, 0.0033, 0.717], ["O", 0.1389, 0.7167, 0.7203], ["Lu", 0.4842, 0.6422, 0.6889], ["Lu", 0.0518, 0.0247, 0.8121], ["O", 0.9627, 0.8359, 0.7152], ["O", 0.4238, 0.0577, 0.823], ["O", 0.1639, 0.0028, 0.851], ["Lu", 0.6918, 0.6829, 0.9324], ["Hf", 0.0271, 0.3247, 0.8105], ["Hf", 0.2743, 0.2835, 0.6886], ["O", 0.8242, 0.6101, 0.9049], ["O", 0.5542, 0.3198, 0.9041], ["O", 0.9839, 0.8267, 0.7844], ["O", 0.6128, 0.5985, 0.8395], ["Lu", 0.0307, 0.3589, 0.9297], ["O", 0.293, 0.442, 0.7197], ["O", 0.9913, 0.5192, 0.6625], ["O", 0.004, 0.5075, 0.9635], ["Lu", 0.2511, 0.6244, 0.8739], ["Lu", 0.4134, 0.569, 0.8097], ["Lu", 0.4775, 0.2789, 0.803], ["O", 0.4799, 0.9986, 0.6637], ["O", 0.8583, 0.5978, 0.8437]]}, "structure_after_r2scan": {"lattice_angstrom": [[9.228, 5.328, 0.0], [-9.228, 5.328, 0.0], [0.0, 0.0, 43.887]], "sites_fractional": [["Si", 0.9951, 0.5, 0.6248], ["Si", 0.1596, 0.8281, 0.6244], ["Si", 0.0003, 0.0014, 0.6252], ["Si", 0.1606, 0.3321, 0.6239], ["Si", 0.3282, 0.6652, 0.6232], ["Si", 0.3309, 0.1623, 0.6236], ["Si", 0.4897, 0.4889, 0.6238], ["Si", 0.6613, 0.829, 0.6245], ["Si", 0.4948, 0.9965, 0.6251], ["Si", 0.6629, 0.3274, 0.6249], ["Si", 0.8272, 0.6672, 0.6239], ["Si", 0.8288, 0.1599, 0.6258], ["C", 0.1617, 0.6637, 0.6098], ["C", 0.3282, 0.9949, 0.6105], ["C", 0.1662, 0.1671, 0.6101], ["C", 0.3283, 0.4983, 0.6097], ["C", 0.4966, 0.8322, 0.6103], ["C", 0.4978, 0.328, 0.6099], ["C", 0.6581, 0.6606, 0.6104], ["C", 0.8301, 0.9955, 0.6106], ["C", 0.6627, 0.1615, 0.6107], ["C", 0.8279, 0.4981, 0.6109], ["C", 0.9969, 0.8325, 0.6101], ["C", 0.9937, 0.3313, 0.6108], ["Si", 0.1655, 0.6658, 0.5669], ["Si", 0.3323, 0.9989, 0.5672], ["Si", 0.1666, 0.1666, 0.5672], ["Si", 0.3324, 0.4998, 0.5669], ["Si", 0.4999, 0.8337, 0.5672], ["Si", 0.5, 0.3325, 0.567], ["Si", 0.665, 0.6654, 0.5672], ["Si", 0.8327, 0.9992, 0.5675], ["Si", 0.6659, 0.1653, 0.5675], ["Si", 0.8321, 0.4994, 0.5674], ["Si", 0.9998, 0.8335, 0.5672], ["Si", 0.9987, 0.333, 0.5675], ["C", 0.1667, 0.5, 0.5528], ["C", 0.3333, 0.8333, 0.5528], ["C", 0.1667, 1.0, 0.5528], ["C", 0.3333, 0.3333, 0.5528], ["C", 0.5, 0.6667, 0.5528], ["C", 0.5, 0.1667, 0.5528], ["C", 0.6667, 0.5, 0.5528], ["C", 0.8333, 0.8333, 0.5528], ["C", 0.6667, 1.0, 0.5528], ["C", 0.8333, 0.3333, 0.5528], ["C", 0.0, 0.6667, 0.5528], ["C", 0.0, 0.1667, 0.5528], ["Si", 0.1667, 0.5, 0.5097], ["Si", 0.3333, 0.8333, 0.5097], ["Si", 0.1667, 1.0, 0.5097], ["Si", 0.3333, 0.3333, 0.5097], ["Si", 0.5, 0.6667, 0.5097], ["Si", 0.5, 0.1667, 0.5097], ["Si", 0.6667, 0.5, 0.5097], ["Si", 0.8333, 0.8333, 0.5097], ["Si", 0.6667, 1.0, 0.5097], ["Si", 0.8333, 0.3333, 0.5097], ["Si", 0.0, 0.6667, 0.5097], ["Si", 0.0, 0.1667, 0.5097], ["C", 0.1667, 0.6667, 0.4953], ["C", 0.3333, 0.0, 0.4953], ["C", 0.1667, 0.1667, 0.4953], ["C", 0.3333, 0.5, 0.4953], ["C", 0.5, 0.8333, 0.4953], ["C", 0.5, 0.3333, 0.4953], ["C", 0.6667, 0.6667, 0.4953], ["C", 0.8333, 0.0, 0.4953], ["C", 0.6667, 0.1667, 0.4953], ["C", 0.8333, 0.5, 0.4953], ["C", 0.0, 0.8333, 0.4953], ["C", 0.0, 0.3333, 0.4953], ["Si", 0.1667, 0.6667, 0.4523], ["Si", 0.3333, 0.0, 0.4523], ["Si", 0.1667, 0.1667, 0.4523], ["Si", 0.3333, 0.5, 0.4523], ["Si", 0.5, 0.8333, 0.4523], ["Si", 0.5, 0.3333, 0.4523], ["Si", 0.6667, 0.6667, 0.4523], ["Si", 0.8333, 0.0, 0.4523], ["Si", 0.6667, 0.1667, 0.4523], ["Si", 0.8333, 0.5, 0.4523], ["Si", 0.0, 0.8333, 0.4523], ["Si", 0.0, 0.3333, 0.4523], ["C", 1.0, 0.5, 0.4381], ["C", 0.1667, 0.8333, 0.4381], ["C", 0.0, 0.0, 0.4381], ["C", 0.1667, 0.3333, 0.4381], ["C", 0.3333, 0.6667, 0.4381], ["C", 0.3333, 0.1667, 0.4381], ["C", 0.5, 0.5, 0.4381], ["C", 0.6667, 0.8333, 0.4381], ["C", 0.5, 1.0, 0.4381], ["C", 0.6667, 0.3333, 0.4381], ["C", 0.8333, 0.6667, 0.4381], ["C", 0.8333, 0.1667, 0.4381], ["Si", 1.0, 0.5, 0.3949], ["Si", 0.1667, 0.8333, 0.3949], ["Si", 0.0, 0.0, 0.3949], ["Si", 0.1667, 0.3333, 0.3949], ["Si", 0.3333, 0.6667, 0.3949], ["Si", 0.3333, 0.1667, 0.3949], ["Si", 0.5, 0.5, 0.3949], ["Si", 0.6667, 0.8333, 0.3949], ["Si", 0.5, 1.0, 0.3949], ["Si", 0.6667, 0.3333, 0.3949], ["Si", 0.8333, 0.6667, 0.3949], ["Si", 0.8333, 0.1667, 0.3949], ["C", 0.1667, 0.6667, 0.3806], ["C", 0.3333, 0.0, 0.3806], ["C", 0.1667, 0.1667, 0.3806], ["C", 0.3333, 0.5, 0.3806], ["C", 0.5, 0.8333, 0.3806], ["C", 0.5, 0.3333, 0.3806], ["C", 0.6667, 0.6667, 0.3806], ["C", 0.8333, 0.0, 0.3806], ["C", 0.6667, 0.1667, 0.3806], ["C", 0.8333, 0.5, 0.3806], ["C", 0.0, 0.8333, 0.3806], ["C", 0.0, 0.3333, 0.3806], ["H", 0.1667, 0.6667, 0.3562], ["H", 0.3333, 0.0, 0.3562], ["H", 0.1667, 0.1667, 0.3562], ["H", 0.3333, 0.5, 0.3562], ["H", 0.5, 0.8333, 0.3562], ["H", 0.5, 0.3333, 0.3562], ["H", 0.6667, 0.6667, 0.3562], ["H", 0.8333, 0.0, 0.3562], ["H", 0.6667, 0.1667, 0.3562], ["H", 0.8333, 0.5, 0.3562], ["H", 0.0, 0.8333, 0.3562], ["H", 0.0, 0.3333, 0.3562], ["Si", 0.0011, 0.4987, 0.001], ["Si", 0.1687, 0.8375, 0.9992], ["Si", 0.9985, 1.0, 0.9994], ["Si", 0.1709, 0.3363, 0.9987], ["Si", 0.3367, 0.669, 0.0075], ["Si", 0.3363, 0.1713, 0.9978], ["Si", 0.5085, 0.5056, 0.9996], ["Si", 0.6737, 0.8363, 0.9989], ["Si", 0.5077, 0.008, 0.9977], ["Si", 0.6712, 0.3334, 0.9995], ["Si", 0.8389, 0.6674, 0.0007], ["Si", 0.8421, 0.1721, 0.0011], ["C", 0.1692, 0.6698, 0.0141], ["C", 0.3375, 0.0037, 0.0124], ["C", 0.1684, 0.1682, 0.0131], ["C", 0.3386, 0.5024, 0.0141], ["C", 0.5046, 0.8373, 0.0127], ["C", 0.5028, 0.3359, 0.0133], ["C", 0.6723, 0.6701, 0.0142], ["C", 0.8349, 0.0013, 0.0148], ["C", 0.6717, 0.1683, 0.0147], ["C", 0.8363, 0.5008, 0.0148], ["C", 0.0032, 0.8357, 0.0145], ["C", 0.0076, 0.3382, 0.0152], ["Si", 0.1664, 0.6672, 0.058], ["Si", 0.3341, 0.0015, 0.0563], ["Si", 0.1664, 0.1665, 0.0565], ["Si", 0.3339, 0.4994, 0.0579], ["Si", 0.5015, 0.8349, 0.0576], ["Si", 0.5005, 0.3335, 0.0566], ["Si", 0.6682, 0.6673, 0.0571], ["Si", 0.8337, 0.9998, 0.0573], ["Si", 0.6672, 0.167, 0.0571], ["Si", 0.8331, 0.4993, 0.0574], ["Si", 0.0006, 0.8343, 0.0572], ["Si", 0.001, 0.3337, 0.0576], ["C", 0.1667, 0.5, 0.0716], ["C", 0.3333, 0.8333, 0.0716], ["C", 0.1667, 1.0, 0.0716], ["C", 0.3333, 0.3333, 0.0716], ["C", 0.5, 0.6667, 0.0716], ["C", 0.5, 0.1667, 0.0716], ["C", 0.6667, 0.5, 0.0716], ["C", 0.8333, 0.8333, 0.0716], ["C", 0.6667, 1.0, 0.0716], ["C", 0.8333, 0.3333, 0.0716], ["C", 0.0, 0.6667, 0.0716], ["C", 0.0, 0.1667, 0.0716], ["Si", 0.1667, 0.5, 0.1147], ["Si", 0.3333, 0.8333, 0.1147], ["Si", 0.1667, 1.0, 0.1147], ["Si", 0.3333, 0.3333, 0.1147], ["Si", 0.5, 0.6667, 0.1147], ["Si", 0.5, 0.1667, 0.1147], ["Si", 0.6667, 0.5, 0.1147], ["Si", 0.8333, 0.8333, 0.1147], ["Si", 0.6667, 1.0, 0.1147], ["Si", 0.8333, 0.3333, 0.1147], ["Si", 0.0, 0.6667, 0.1147], ["Si", 0.0, 0.1667, 0.1147], ["C", 0.1667, 0.6667, 0.1291], ["C", 0.3333, 0.0, 0.1291], ["C", 0.1667, 0.1667, 0.1291], ["C", 0.3333, 0.5, 0.1291], ["C", 0.5, 0.8333, 0.1291], ["C", 0.5, 0.3333, 0.1291], ["C", 0.6667, 0.6667, 0.1291], ["C", 0.8333, 0.0, 0.1291], ["C", 0.6667, 0.1667, 0.1291], ["C", 0.8333, 0.5, 0.1291], ["C", 0.0, 0.8333, 0.1291], ["C", 0.0, 0.3333, 0.1291], ["Si", 0.1667, 0.6667, 0.1721], ["Si", 0.3333, 0.0, 0.1721], ["Si", 0.1667, 0.1667, 0.1721], ["Si", 0.3333, 0.5, 0.1721], ["Si", 0.5, 0.8333, 0.1721], ["Si", 0.5, 0.3333, 0.1721], ["Si", 0.6667, 0.6667, 0.1721], ["Si", 0.8333, 0.0, 0.1721], ["Si", 0.6667, 0.1667, 0.1721], ["Si", 0.8333, 0.5, 0.1721], ["Si", 0.0, 0.8333, 0.1721], ["Si", 0.0, 0.3333, 0.1721], ["C", 1.0, 0.5, 0.1863], ["C", 0.1667, 0.8333, 0.1863], ["C", 0.0, 0.0, 0.1863], ["C", 0.1667, 0.3333, 0.1863], ["C", 0.3333, 0.6667, 0.1863], ["C", 0.3333, 0.1667, 0.1863], ["C", 0.5, 0.5, 0.1863], ["C", 0.6667, 0.8333, 0.1863], ["C", 0.5, 1.0, 0.1863], ["C", 0.6667, 0.3333, 0.1863], ["C", 0.8333, 0.6667, 0.1863], ["C", 0.8333, 0.1667, 0.1863], ["Si", 1.0, 0.5, 0.2295], ["Si", 0.1667, 0.8333, 0.2295], ["Si", 0.0, 0.0, 0.2295], ["Si", 0.1667, 0.3333, 0.2295], ["Si", 0.3333, 0.6667, 0.2295], ["Si", 0.3333, 0.1667, 0.2295], ["Si", 0.5, 0.5, 0.2295], ["Si", 0.6667, 0.8333, 0.2295], ["Si", 0.5, 1.0, 0.2295], ["Si", 0.6667, 0.3333, 0.2295], ["Si", 0.8333, 0.6667, 0.2295], ["Si", 0.8333, 0.1667, 0.2295], ["C", 0.1667, 0.6667, 0.2439], ["C", 0.3333, 0.0, 0.2439], ["C", 0.1667, 0.1667, 0.2439], ["C", 0.3333, 0.5, 0.2439], ["C", 0.5, 0.8333, 0.2439], ["C", 0.5, 0.3333, 0.2439], ["C", 0.6667, 0.6667, 0.2439], ["C", 0.8333, 0.0, 0.2439], ["C", 0.6667, 0.1667, 0.2439], ["C", 0.8333, 0.5, 0.2439], ["C", 0.0, 0.8333, 0.2439], ["C", 0.0, 0.3333, 0.2439], ["H", 0.1667, 0.6667, 0.2682], ["H", 0.3333, 0.0, 0.2682], ["H", 0.1667, 0.1667, 0.2682], ["H", 0.3333, 0.5, 0.2682], ["H", 0.5, 0.8333, 0.2682], ["H", 0.5, 0.3333, 0.2682], ["H", 0.6667, 0.6667, 0.2682], ["H", 0.8333, 0.0, 0.2682], ["H", 0.6667, 0.1667, 0.2682], ["H", 0.8333, 0.5, 0.2682], ["H", 0.0, 0.8333, 0.2682], ["H", 0.0, 0.3333, 0.2682], ["O", 0.4064, 0.723, 0.7855], ["O", 0.0281, 0.1402, 0.9085], ["Hf", 0.7938, 0.1649, 0.7537], ["Hf", 0.3141, 0.8219, 0.6912], ["O", 0.7874, 0.9958, 0.7321], ["Hf", 0.6577, 0.4712, 0.8723], ["O", 0.1894, 0.3543, 0.9618], ["O", 0.2313, 0.4163, 0.9002], ["O", 0.2467, 0.098, 0.7777], ["O", 0.0871, 0.8343, 0.9065], ["O", 0.648, 0.6878, 0.7184], ["O", 0.1514, 0.7059, 0.8499], ["O", 0.4604, 0.3094, 0.7143], ["O", 0.6591, 0.3084, 0.6625], ["Lu", 0.8555, 0.327, 0.6909], ["O", 0.8726, 0.1857, 0.9652], ["O", 0.8275, 0.1554, 0.6627], ["O", 0.4601, 0.4606, 0.6608], ["O", 0.651, 0.8171, 0.662], ["O", 0.6145, 0.0019, 0.7763], ["Lu", 0.5935, 0.808, 0.7523], ["Hf", 0.6003, 0.1792, 0.9278], ["O", 0.0726, 0.5541, 0.9072], ["Hf", 0.4997, 0.8999, 0.8142], ["Hf", 0.0008, 0.657, 0.9339], ["O", 0.7824, 0.198, 0.9127], ["O", 0.6811, 0.9484, 0.8349], ["O", 0.9955, 0.144, 0.8408], ["Hf", 0.0084, 0.7503, 0.8642], ["O", 0.851, 0.2787, 0.7929], ["Lu", 0.1515, 0.0269, 0.9309], ["O", 0.3321, 0.1767, 0.9602], ["O", 0.3308, 0.6768, 0.6608], ["O", 0.4473, 0.0385, 0.8972], ["O", 0.8293, 0.6839, 0.6608], ["Lu", 0.839, 0.9082, 0.6933], ["Lu", 0.1871, 0.5384, 0.7399], ["O", 0.1547, 0.1277, 0.7214], ["O", 0.6806, 0.8371, 0.9618], ["O", 0.0117, 0.0152, 0.6618], ["Lu", 0.6276, 0.495, 0.7408], ["O", 0.2956, 0.2395, 0.8347], ["Hf", 0.3701, 0.0978, 0.8636], ["Hf", 0.2208, 0.2602, 0.7583], ["O", 0.1843, 0.4291, 0.8414], ["O", 0.6457, 0.6792, 0.7812], ["Hf", 0.9548, 0.6643, 0.6919], ["O", 0.977, 0.3396, 0.7309], ["Hf", 0.7892, 0.6402, 0.8047], ["O", 0.4207, 0.3915, 0.7756], ["O", 0.0221, 0.1501, 0.7802], ["O", 0.9853, 0.991, 0.9622], ["Lu", 0.3876, 0.3748, 0.9265], ["Lu", 0.8197, 0.0258, 0.9299], ["Hf", 0.6672, 0.7848, 0.8574], ["O", 0.5534, 0.2851, 0.8488], ["Lu", 0.1407, 0.9207, 0.7441], ["O", 0.1921, 0.4276, 0.7803], ["Hf", 0.507, 0.1705, 0.6943], ["O", 0.7333, 0.8471, 0.8994], ["O", 0.8448, 0.6618, 0.9632], ["O", 0.8069, 0.4992, 0.7144], ["O", 0.1529, 0.8273, 0.962], ["O", 0.5237, 0.0189, 0.961], ["O", 0.6694, 0.1925, 0.7216], ["O", 0.1593, 0.3329, 0.6611], ["O", 0.3409, 0.1628, 0.6617], ["O", 0.4032, 0.7348, 0.7198], ["Hf", 0.1633, 0.2467, 0.8696], ["O", 0.6741, 0.3258, 0.9632], ["O", 0.2856, 0.1842, 0.8956], ["O", 0.6896, 0.4442, 0.784], ["O", 0.5449, 0.5576, 0.8955], ["O", 0.5151, 0.5202, 0.9624], ["O", 0.4463, 0.7152, 0.8467], ["O", 0.1543, 0.8122, 0.6623], ["O", 0.8643, 0.8162, 0.8395], ["O", 0.3456, 0.9929, 0.7165], ["O", 0.1357, 0.7026, 0.7199], ["Lu", 0.4813, 0.6332, 0.6873], ["Lu", 0.055, 0.0013, 0.8132], ["O", 0.9623, 0.8264, 0.7152], ["O", 0.4207, 0.03, 0.8227], ["O", 0.1506, 0.9631, 0.8521], ["Lu", 0.6913, 0.6746, 0.9319], ["Hf", 0.023, 0.2953, 0.81], ["Hf", 0.2648, 0.2701, 0.6881], ["O", 0.8343, 0.617, 0.902], ["O", 0.5721, 0.3389, 0.9097], ["O", 0.9816, 0.803, 0.7847], ["O", 0.6033, 0.5766, 0.8369], ["Lu", 0.0293, 0.3532, 0.9303], ["O", 0.2901, 0.4281, 0.7198], ["O", 0.9872, 0.5117, 0.6626], ["O", 0.0081, 0.5049, 0.9639], ["Lu", 0.2425, 0.6019, 0.8726], ["Lu", 0.4064, 0.5451, 0.8088], ["Lu", 0.4753, 0.2534, 0.8026], ["O", 0.4764, 0.9918, 0.6635], ["O", 0.8404, 0.5606, 0.8435]]}, "definitions": "The barrier for holes is the channel's valence edge less the insulator's, and that for electrons is the insulator's conduction edge less the channel's. By our own rule, the glass's valence edge passes over one filled level for every 20 anions, which in oxides usually puts it 0.2 to 0.7 eV under the highest, and with nitrogen can put it further. Its conduction edge passes over up to as many empty levels that are spread over fewer than ten atoms.", "run_times": ["r²SCAN and HSE06 on the channel's crystal (8 atoms): 8 s on 16 vCPUs (Intel Xeon).", "melt, quench and vibrations of the glass with PET-MAD, 6 runs (99 atoms): 1,200 to 2,535 s each on 4 vCPUs (AMD EPYC, Intel Xeon).", "r²SCAN relaxation of the glass in the DFT code, 6 runs (99 atoms): 207 to 644 s each on 16 vCPUs (AMD EPYC, Intel Xeon).", "levels of the glass in the DFT code, once with HSE06 and twice with dielectric-dependent PBE0, 6 runs (99 atoms): 538 to 1,775 s each on 16 vCPUs (AMD EPYC, Intel Xeon).", "melt and quench of the insulator on the channel with PET-MAD, 10 runs (268 atoms): 843 to 1,823 s each on 16 vCPUs (AMD EPYC, Intel Xeon).", "r²SCAN relaxation of the stack in the DFT code, 10 runs (364 atoms): 290 to 634 s each on 16 vCPUs (Intel Xeon)."]}